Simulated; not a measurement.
{"formula": "Y6PdSe2S3", "space_group": "C2/m", "property": "plasma frequency and Fermi velocity", "method": {"name": "r²SCAN", "program": "The DFT code and BoltzTraP2 26.3.1", "known_error": "In our tests on 28 metals, its plasma frequencies missed the measured ones by 13% in the median and were mostly too high, most of all in the magnets Fe and FeSn, at 1.7 and 2.6 times the measured."}, "notes": ["BoltzTraP2 interpolated the bands from 4730 irreducible k-points. The sums over the Fermi surface are at 300 K, without spin–orbit coupling. The plasma frequency is Drude's, unscreened. All electrons are taken to have one mean free path λ, which isn't calculated. Correlations that make electrons heavier are left out."], "structure": {"cell": {"a": 17.509, "b": 3.951, "c": 8.07, "beta": 103.2}, "sites": [["Y", "4i", 0.1633, 0, 0.5954], ["Y", "4i", 0.1675, 0, 0.0739], ["Y", "4i", 0.4968, 0, 0.2445], ["Pd", "2a", 0, 0, 0], ["Se", "4i", 0.3322, 0, 0.6616], ["S", "2c", 0, 0, 0.5], ["S", "4i", 0.33, 0, 0.1659]], "relaxed_in": "r²SCAN", "starting_structure": "a calculated one from the Alexandria database"}, "values": {"plasma_frequency_eV": 2.7, "rms_fermi_velocity_1e5_m_per_s": 3.69, "resistivity_times_mean_free_path_1e-16_ohm_m2": 27.2, "lowest_plasma_frequency_eV": 2.1, "highest_plasma_frequency_eV": 3.17, "resistivity_times_mean_free_path_along_best_axis_1e-16_ohm_m2": 21.7, "resistivity_times_mean_free_path_along_worst_axis_1e-16_ohm_m2": 38.5}, "ground_state": {"method": "r²SCAN", "program": "dft", "energy_above_hull_meV_per_atom": 27, "magnetic_order": "none"}, "notes_on_the_results": {"notes": ["The plasma frequency is 3.17 eV along b, 2.74 at 10° from c and 2.10 at 10° from the normal to the bc plane, with a root mean square of 2.70. On their own k-mesh, these sums have 0.47 states per eV and atom at the Fermi level.", "The resistivity times λ is 21.7 × 10⁻¹⁶ Ω m² along b, 26.2 at 15° from c and 38.5 at 15° from the normal to the bc plane, with a harmonic mean of 27.2."]}, "run_times": {"this_property": ["r²SCAN single point with band energies, 12 runs (12 atoms, 200 k-points): from 11 s (bands at 82 k-points) to 63 s (bands at 1,577 k-points) on 16 vCPUs (AMD EPYC), summing to 6.6 min.", "BoltzTraP2, band interpolation and Boltzmann transport, 4 runs (12 atoms): from 2 s (5 bands, 82 irreducible k-points) to 15 s (6 bands, 1,796 irreducible k-points) on 4 vCPUs (AMD EPYC), summing to 23 s.", "BoltzTraP2, band interpolation and Boltzmann transport (12 atoms, 6 bands, 4,730 irreducible k-points): 57 s on 32 vCPUs (AMD EPYC).", "Together these used 2.3 vCPU-hours."]}}